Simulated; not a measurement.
{"formula": "SrMn2(P2O7)2", "space_group": "P-1", "property": "magnetic ordering temperature, exchange couplings and magnons", "method": {"name": "r²SCAN+U (U = 1.7 eV on Mn) fit to collinear orders' energies, with a classical Monte Carlo", "program": "The DFT code and UppASD 6.0.2", "known_error": "On oxides and fluorides with a U it was mostly too low, and came within a quarter of the measured ordering temperature for 7 of 9 in our first test but only 1 of 11 in a second, where it gave 0.1 to 2 times the measured one, and it was far too high for a ferromagnetic iodide."}, "notes": ["The couplings are from the energies of collinear orders, with the relaxed crystal held. 14 runs were made, in cells of up to 42 atoms. The k-meshes have 20 to 48 points.", "The magnons are from linear spin-wave theory without anisotropy.", "The Curie–Weiss temperature is much rougher than an ordering temperature, and can have the wrong sign where couplings compete.", "A coupling's neighbours are the number of such pairs that an atom of its first site has, on average.", "With the same couplings, quantum spins S would have mean-field and Curie–Weiss temperatures (S + 1)/S times as large as these classical ones.", "With a U the couplings and magnons may still be too strong. Classical spins order too low, which can hide that in the temperature.", "An element's sites are numbered as they come in the structure.", "The remaining notes are on the crystal's structure and ground state.", "In our tests on oxides, the gap in r²SCAN with a U missed measured ones by 0.5 eV on average, and was about as often too wide as too narrow.", "r²SCAN+U can choose the wrong magnetic order, or give one to a crystal that really has none."], "structure": {"cell": {"a": 4.778, "b": 7.193, "c": 7.953, "alpha": 87.02, "beta": 85.25, "gamma": 71.02}, "sites": [["Sr", "1a", 0, 0, 0], ["Mn", "1b", 0, 0, 0.5], ["Mn", "1e", 0.5, 0.5, 0], ["P", "2i", 0.0284, 0.3776, 0.2411], ["P", "2i", 0.3933, 0.2249, 0.7043], ["O", "2i", 0.0975, 0.1877, 0.342], ["O", "2i", 0.1164, 0.6459, 0.9194], ["O", "2i", 0.1874, 0.1026, 0.7122], ["O", "2i", 0.2007, 0.4503, 0.6556], ["O", "2i", 0.3114, 0.4281, 0.1991], ["O", "2i", 0.3731, 0.8162, 0.4424], ["O", "2i", 0.4883, 0.7757, 0.1228]], "relaxed_in": "r²SCAN+U (U = 1.7 eV on Mn)", "starting_structure": "a guess, made by putting other elements into another crystal's structure, and relaxing or resizing it with learned potentials"}, "values": {"neel_temperature_K": 21, "mean_field_temperature_K": 29, "curie_weiss_temperature_K": 11, "model_keeps_the_order": true, "magnon_bandwidth_meV": 5.3, "fastest_magnon_speed_km_per_s": 1.3, "slowest_magnon_speed_km_per_s": 0.58, "mean_spins_with_what_they_induce_μB": {"Mn1": 4.0, "Mn2": 4.0}, "chief_couplings": [{"pair": "Mn1–Mn1", "distance_Å": 4.78, "neighbours": 2, "spins": "parallel", "J_meV": 0.22}, {"pair": "Mn2–Mn2", "distance_Å": 4.78, "neighbours": 2, "spins": "parallel", "J_meV": 0.85}, {"pair": "Mn1–Mn2", "distance_Å": 5.36, "neighbours": 2, "spins": "opposed", "J_meV": -0.2}, {"pair": "Mn1–Mn2", "distance_Å": 5.38, "neighbours": 2, "spins": "parallel", "J_meV": 0.55}, {"pair": "Mn1–Mn2", "distance_Å": 6.08, "neighbours": 2, "spins": "parallel", "J_meV": 1.45}, {"pair": "Mn1–Mn2", "distance_Å": 6.57, "neighbours": 2, "spins": "opposed", "J_meV": -0.93}]}, "ground_state": {"method": "r²SCAN+U", "program": "dft", "energy_above_hull_meV_per_atom": 0, "magnetic_order": "antiferromagnetic"}, "notes_on_the_results": {"notes": ["They are fitted to E = −Σ J e·e over pairs of unit vectors, so a positive J favours parallel spins. There are 7 couplings, out to 7.2 Å, which take in those of longer bonds. Of the couplings, 1 is too small to tell from none, and taken as none. The fit misses the energies by 0.02 meV per spin, where those energies span 6.3 meV per spin.", "All of one atom's couplings add up to: Mn1 +6.70, Mn2 +7.97 meV. In such a sum each counts as positive where it favours this order. In the model, parallel spins lie 2.3 meV per spin above this order, with the structure held.", "In the model this order is stable against every small turn, so no spiral, canting or other order lies lower."]}, "run_times": {"this_property": ["r²SCAN+U single point, 14 runs (spin-polarised): from 12 s (42 atoms, 20 k-points) to 29 s (42 atoms, 36 k-points) on 16 vCPUs (AMD EPYC), summing to 4.5 min.", "UppASD, classical Heisenberg Monte Carlo temperature scan with the model's ground state and spin waves (4 spins and 20 couplings per cell, supercells of some thousands of spins): 31 s on 16 vCPUs (AMD EPYC).", "Together these used 80 vCPU-minutes."]}}